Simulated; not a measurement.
{"formula": "WSeS", "space_group": "P-3m1", "property": "point defect", "of": {"defect": "interstitial H"}, "method": {"name": "HSE06 supercell at one k-point, with the atoms held where r²SCAN+rVV10 left them after a search in PBEsol, and corrected for its size", "program": "VASP 6.6.1, with our DFT code for the band gap and the permittivities, and pydefect 0.10.1 for the correction", "known_error": "This sort of defect wasn't checked systematically, but donors' levels deeper than 0.1 eV were 0.3 eV from measured ones on average, and anion vacancies' 0.5 eV."}, "notes": ["Charges from +1 to −1 were calculated, in a supercell of 54 atoms whose images lie 9.7 Å apart. There, at one mean-value k-point, away from Γ, VASP relaxed twelve defect structures with PBEsol, and then, with r²SCAN+rVV10, the best at each charge that the defect held. A relaxation stops, often at its first step in the second functional, once it is predicted to gain under 4 meV more in the first or 8 meV in the second, and that gain is counted. One that runs out of steps may have up to 50 meV left. The size correction (after Kumagai and Oba) uses a static permittivity of 5.9 to 14.1 by axis.", "Only its likeliest places were calculated, so a lower one may have been missed. Only the nearest neighbours are listed, so longer bonds may be left out."], "caution": "Some of these results are doubtful; see the notes after them.", "values": {"host_band_gap_eV": 1.39, "stable_charges": [1, 0, -1], "transition_levels": [{"charges": "+1/0", "above_valence_band_eV": 1.08, "below_conduction_band_eV": 0.31}, {"charges": "0/-1", "above_valence_band_eV": 1.28, "below_conduction_band_eV": 0.11}]}, "structure": {"cell": {"a": 3.234, "c": 12.83}, "sites": [["W", "2d", "1/3", "2/3", 0.2402], ["Se", "2d", "1/3", "2/3", 0.6274], ["S", "2d", "1/3", "2/3", 0.879]], "relaxed_in": "r²SCAN+rVV10", "starting_structure": "a calculated one from the Materials Project"}, "ground_state": {"method": "r²SCAN+rVV10", "program": "our DFT code", "energy_above_hull_meV_per_atom": 11, "magnetic_order": "none"}, "notes_on_the_results": {"notes": ["VASP then ran HSE06 on four of the defect's structures and on the perfect cell, with the atoms held. Those are the states that were stable in r²SCAN or might become so, and the hybrid hasn't tested any other charge. The valence-band top is the perfect cell's highest level, moved by r²SCAN's step from its k-point to the true top, and the gap of 1.4 eV is HSE06's by our DFT code. These values leave out spin–orbit coupling, which narrows the ground state's gap by 0.05 eV.", "As the Fermi level rises through the gap, the defect's charge goes from +1 to 0, then −1. (+1/0) lies 1.08 eV above the valence-band top and 0.31 eV below the conduction-band bottom. (0/−1) lies 1.28 eV above the valence-band top and 0.11 eV below the conduction-band bottom.", "Counting from the valence-band top, the study from r²SCAN+rVV10's energies, in the same gap, has (+1/0) at 0.96 eV; (0/−1) unsettled at 1.21 eV. That study's energy at a charge of 0 isn't plain r²SCAN's, whose self-interaction tends to spread a carrier. The trapped electron's energy is taken from its orbital, as calculated in the same structure without that carrier. Not all of that study's levels are settled.", "At a charge of +1, it has 3 W at 1.87 to 1.90 Å. At a charge of 0, with one unpaired electron and 60% of the atoms' spin on one W, it has 3 W at 1.86 to 2.06 Å. At a charge of −1, it has 6 Se at 2.43 to 2.50 Å.", "With self-interaction taken out, the study in r²SCAN traps an electron 0.43 eV from the conduction-band bottom, at a charge of 0. Methods can differ by half an eV or more on such a carrier, even on one structure.", "The charge 0 is stable by only 0.10 eV, which is within this method's error, so it may not be stable at all. The level (0/−1) lies so near the conduction-band bottom that the charge −1 may not be stable.", "The remaining notes are on the crystal's structure and ground state.", "Only estimates put some other structures of this formula higher, so one may still be lower. They rest on stored DFT results in VASP's r²SCAN+rVV10, shifted by a fit to the scale of our DFT code's r²SCAN+rVV10. Only the shift depends on structures that a learned potential relaxed.", "At its size, the gap in r²SCAN+rVV10 is typically 20 to 40% too narrow, by our tests, and can be under half the real one."]}, "run_times": {"this_property": ["Our DFT code, r²SCAN single point, 2 runs (6 atoms): 6 s (98 k-points) and 8 s (432 k-points) on 4 vCPUs (AMD EPYC).", "Our DFT code, r²SCAN single point with band energies, 4 runs (6 atoms): from 5 s (225 k-points, bands at 4 k-points) to 11 s (98 k-points, bands at 96 k-points) on 4 vCPUs (AMD EPYC), summing to 30 s.", "Our DFT code, HSE06 single point with band energies (6 atoms, 225 k-points, bands at 4 k-points): 71 s on 16 vCPUs (Intel Xeon).", "Our DFT code, r²SCAN DFPT Γ-point phonons, permittivity and Born charges with their ground state (6 atoms, 225 k-points, further k-points of its own for the field's response): 32 s on 4 vCPUs (AMD EPYC 9R45).", "pydefect, finite-size charge corrections, 19 runs: 2 to 4 s each on 4 vCPUs, summing to 50 s.", "Its runs, timed or not, include those on the perfect crystal, and the semilocal search for the defect's structures."]}}